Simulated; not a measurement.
{"formula": "Ba6OSe3S2", "space_group": "C2/m", "property": "refractive index and optical absorption", "method": {"name": "r²SCAN+rVV10 by independent particles, moved to HSE06's gap, without excitons, local fields, phonons or spin–orbit coupling", "program": "dft", "known_error": "In our tests on 54 crystals with direct gaps over 1.2 eV, it missed the refractive index measured below the gap by 3% on average, while Abbe numbers were about a quarter too high, and absorption near the edge was often only half the measured."}, "notes": ["The onsets share the error of HSE06's gap. In our tests on 150 semiconductors to which it gave 1 to 4 eV, HSE06 missed the measured gap by 0.3 eV on average, and was up to about 1 eV too narrow in ionic ones.", "Coordinates of k are in the reciprocal axes of the conventional cell.", "The remaining notes are on the crystal's structure and ground state.", "The gap in r²SCAN+rVV10 is typically 20 to 30% too narrow, by our tests."], "caution": "Some of these results are doubtful; see the notes after them.", "values": {"refractive_index_at_long_wavelengths": 2.15, "electronic_permittivity": 4.63, "refractive_index_at_589_nm": 2.27, "refractive_index_at_589_nm_by_polarisation": {"along b": 2.26, "nearly perpendicular to the bc plane": 2.27, "at 8° from c": 2.28}, "birefringence_at_long_wavelengths": 0.013, "birefringence_at_589_nm": 0.013, "abbe_number": 12, "onset_of_direct_absorption_at_1_per_μm_eV": 3.02, "onset_above_band_gap_eV": 0.25, "onset_of_direct_absorption_at_10_per_μm_eV": 3.32, "direct_absorption_at_589_nm_per_μm": 0, "efficiency_of_an_ideal_solar_cell_0.5_μm_thick_by_direct_absorption_percent": 4.2}, "structure": {"cell": {"a": 19.565, "b": 4.5, "c": 9.032, "beta": 103.54}, "sites": [["Ba", "4i", 0.1526, 0, 0.0807], ["Ba", "4i", 0.1689, 0, 0.5812], ["Ba", "4i", 0.4999, 0, 0.7749], ["O", "2a", 0, 0, 0], ["Se", "2c", 0, 0, 0.5], ["Se", "4i", 0.3305, 0, 0.1628], ["S", "4i", 0.3362, 0, 0.6701]], "relaxed_in": "r²SCAN+rVV10", "starting_structure": "a calculated one from the Alexandria database"}, "ground_state": {"method": "r²SCAN+rVV10", "program": "dft", "energy_above_hull_meV_per_atom": 81, "magnetic_order": "none"}, "notes_on_the_results": {"notes": ["Every transition is moved up by 0.58 eV, which makes the least direct gap 2.88 eV, as in HSE06. The band gap in HSE06 is 2.77 eV, and without phonons nothing is absorbed between the two.", "The transition across r²SCAN+rVV10's least direct gap, at the zone-boundary point k = (1, 0, 0), is weak: its Kane energy 2|p|²/m is 0.20 eV, as a mean over polarisations. The first transition at that point whose mean Kane energy is 1 eV or more lies 0.17 eV higher.", "Some polarisation reaches 1 per μm at 2.99 eV, and at 3.09 eV all of them do, a spread of 0.09 eV. The first polarisation lies along b and the last at 21° from a, 90° apart.", "Up to 10 eV, the mean ε₂, smoothed by 0.1 eV, has a peak of 7.1 at 7.5 eV.", "Sunlight (AM1.5G) offers 3.4 mA/cm² above the band gap of 2.77 eV, of which a film 500 nm thick on a mirror, with no reflection at its front, absorbs 1.9 by direct transitions. With only the radiative loss of a perfect absorber with that gap, a film's efficiency would be 4.2%.", "Spin–orbit coupling, which is left out, narrows the band gap by 0.10 eV, and may move the onsets by as much."]}, "run_times": {"this_property": ["HSE06 single point with band energies (12 atoms, 30 k-points, bands at 5 k-points): 24 s on 16 vCPUs (AMD EPYC).", "r²SCAN+rVV10 single point with independent-particle optics (12 atoms, 48 k-points, 160 bands, k·p interpolation between the k-points): 1.8 min on 4 vCPUs (AMD EPYC).", "r²SCAN+rVV10 single point with independent-particle optics (12 atoms, 48 k-points, 1 k-point for the optics, 54 empty bands): 46 s on 4 vCPUs (AMD EPYC).", "Together these used 17 vCPU-minutes."]}}